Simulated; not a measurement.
{"material": "amorphous SiO₂/largely crystalline HfO₂ with an oxide layer of 75% Y and 25% Eu", "family": "dipole layers between amorphous silica and largely crystalline hafnia", "design": {"dopant": "Y", "codopant": "Eu", "share": 25}, "added_cations_1e14_per_cm2": {"Eu": 1.81, "Y": 5.44}, "method": "Learned potentials made this structure. NEP89 quenched the two films, and PET-MAD relaxed them, and then, with every mass set to 25 u, melted the middle of the stack at 5000 K, held it at 3200 K for 4.5 ps, cooled it to 1400 K in 9 ps and then to 100 K, and relaxed it. r²SCAN in VASP at 420 eV (PAW, Γ point, dipole correction) then relaxed it for up to 12 steps, towards 0.12 eV/Å. Atoms tagged 0 stayed where the potentials put them, and those tagged 2 moved as one body. A threshold shift is the vacuum step of a blank, which is the same stack with a layer of HfO₂, less this stack's. The learned potential is poor for open 4f shells, so it melted Y in place of Eu, and only the DFT relaxation tells the two apart. There Eu is trivalent, with its 4f electrons held in the core, so their levels are left out of the gap. Our DFT code has no PAW file of Eu, Gd or Yb with 4f in the core, so VASP calculated these cells. The undoped ones are our DFT code's.", "check_against_measurements": "This method missed its check: for six elements, differences between mean shifts were 0.32 V off, where 0.25 was allowed and predicting no change gives 0.44. That supports a large change's direction, and not its size. The other quantities are unchecked. No measured shift was compared for Eu. Measured with Y alone, in other stacks: −0.14 V for 0.1 nm of its oxide, and −0.22 V for 0.7 nm (Zheng et al., IEEE Transactions on Electron Devices, 2022).", "limits": "There is no silicon channel, gate metal or fixed charge, and the layer was put at the interface by hand. The potentials have no explicit long-range electrostatics. PET-MAD's energies favour large dipoles more than r²SCAN's do, so it probably exaggerates differences between layers. The slab's free faces can set its gap. The melt's height is fixed by an assumed volume for each oxide, which the added thickness mostly repeats.", "note": "This is one small glass. Its step scatters from glass to glass by 0.6 to 1.2 V, depending on the layer, so only the mean of many is a prediction. A state's shares are of its weight inside VASP's PAW spheres, and another division would give other shares.", "zero_of_the_shifts": "The blank only adds HfO₂ to HfO₂, which should shift nothing, yet its vacuum step lies 0.26 ± 0.05 V from that of the stack with no layer, for an unknown cause. So the zero of these shifts is unsure by about that much, and those from the blank were mostly more negative than the measured ones.", "threshold_shift_of_all_cells_V": {"mean": -0.601, "standard_error": 0.073, "cells": 128, "mean_from_the_stack_with_no_layer": -0.336}, "r2SCAN": {"vacuum_step_hafnia_less_silica_eV": 0.113, "slab_gap_eV": 3.65, "highest_filled_state_shares": {"O": 0.91, "Si": 0.0, "Hf": 0.09, "Y": 0.0, "Eu": 0.0}, "lowest_empty_state_shares": {"O": 0.42, "Si": 0.2, "Hf": 0.02, "Y": 0.24, "Eu": 0.11}, "threshold_shift_V": -1.683, "largest_force_left_eV_per_angstrom": 0.185, "dopants": {"Eu": {"effective_coordination_number": 4.93, "oxygen_bond_angstrom": 2.284, "share_of_its_oxygens_on_Si": 0.1, "share_of_its_oxygens_on_Hf": 0.8}, "Y": {"effective_coordination_number": 4.73, "oxygen_bond_angstrom": 2.234, "share_of_its_oxygens_on_Si": 0.5, "share_of_its_oxygens_on_Hf": 0.58}}, "Si_O_Si_bridges": 42, "oxygens_on_one_Si": 12, "O_O_bonds": 0}, "structure_from_the_learned_potentials": {"cell_angstrom": [10.5, 10.5, 29.0], "elements": "O Si Si O O Si Si O O Si O O O O O O Si Si O O O O O Si O O O O O Si O O Si Si Si O O O O O Si O Si O O Si O Si O O O O O O Si Si Si O Si O Si O O O O O Si Si Si O O O O O O O Hf O O Hf Hf O Hf O Hf O O Hf O O O Hf O O Hf O Hf O O Hf O O O O Hf O O O Hf Hf O O O Hf O Hf O Hf O O O Hf O Hf O Hf O O O Hf O O Hf O O Hf O Hf O O O Hf O O O Y O O Y Y Y O O Y O O O O Y O O Eu O Eu", "tags": "01110110100100100000110011110000010110001101001101000110001101001101100012212112121121211212222111121122221221122221211121122112121112212211212211111111111111111111", "positions_angstrom": [[3.617, 1.126, 7.211], [1.439, 7.585, 11.062], [6.49, 0.886, 13.571], [4.967, 1.162, 14.05], [2.63, 7.328, 5.385], [4.565, 7.231, 15.327], [1.516, 1.574, 10.712], [6.095, 4.151, 5.622], [0.085, 7.332, 15.208], [1.507, 3.139, 6.008], [9.418, 0.23, 5.839], [1.867, 8.405, 9.73], [2.141, 4.634, 5.768], [0.182, 6.115, 5.831], [5.979, 2.521, 9.896], [10.441, 2.784, 5.675], [6.279, 2.517, 5.812], [1.749, 6.162, 6.161], [7.219, 9.412, 6.69], [8.988, 1.961, 7.762], [2.768, 6.62, 11.206], [1.62, 10.136, 14.406], [2.459, 2.173, 5.111], [8.832, 9.543, 6.791], [6.495, 1.724, 12.132], [5.409, 7.664, 10.971], [8.303, 7.586, 13.198], [4.852, 5.154, 11.029], [9.32, 8.074, 6.395], [2.61, 7.685, 8.48], [4.846, 8.746, 6.152], [6.202, 2.205, 7.411], [6.778, 5.261, 6.612], [8.316, 9.112, 13.74], [9.443, 6.507, 6.767], [0.271, 1.372, 9.678], [8.292, 1.175, 10.139], [1.699, 2.822, 7.602], [9.465, 6.393, 8.398], [7.808, 2.2, 5.36], [0.849, 9.893, 13.021], [8.037, 8.065, 10.228], [3.26, 8.761, 5.928], [0.001, 6.87, 10.798], [5.09, 1.649, 5.095], [9.194, 1.832, 6.137], [2.839, 1.53, 9.683], [4.237, 6.536, 10.445], [9.324, 9.931, 8.29], [8.264, 5.588, 10.816], [3.969, 6.852, 8.794], [2.619, 8.9, 7.406], [6.53, 4.688, 8.112], [9.811, 9.415, 19.763], [6.766, 1.258, 10.612], [3.077, 2.262, 8.238], [6.088, 8.315, 7.058], [6.265, 6.781, 6.567], [9.047, 6.695, 9.99], [1.874, 2.907, 11.541], [3.602, 1.123, 5.581], [6.237, 10.215, 10.44], [8.343, 5.433, 6.268], [1.749, 6.509, 7.768], [1.259, 8.388, 12.444], [9.711, 9.9, 13.276], [5.746, 3.326, 8.489], [9.387, 0.952, 8.972], [6.507, 8.646, 10.138], [5.972, 8.356, 8.69], [3.092, 10.142, 5.078], [4.138, 3.494, 8.339], [2.088, 3.232, 19.849], [0.282, 7.888, 21.899], [0.331, 9.639, 23.853], [4.863, 8.279, 18.907], [1.697, 9.638, 22.378], [9.418, 6.095, 20.737], [7.518, 2.35, 20.15], [6.945, 2.631, 22.397], [8.657, 7.713, 19.953], [5.534, 0.886, 21.908], [3.101, 7.75, 19.714], [6.966, 6.464, 20.219], [9.537, 4.382, 23.489], [0.091, 2.245, 16.512], [8.389, 9.635, 23.919], [5.963, 6.474, 18.526], [5.586, 6.711, 16.5], [8.057, 4.381, 22.11], [3.083, 6.444, 15.554], [6.945, 6.132, 22.397], [3.132, 9.636, 23.913], [8.391, 6.135, 23.919], [1.696, 2.637, 22.376], [0.216, 1.23, 19.094], [9.231, 7.735, 16.664], [7.942, 3.085, 16.562], [4.119, 8.795, 15.532], [6.949, 9.633, 22.392], [8.064, 0.77, 18.154], [2.114, 8.149, 18.065], [5.575, 2.631, 23.869], [5.53, 4.38, 21.91], [1.695, 6.138, 22.378], [2.811, 7.888, 22.094], [5.346, 6.587, 14.054], [8.06, 7.883, 22.105], [9.535, 7.884, 23.488], [0.164, 5.233, 19.589], [10.423, 9.396, 16.965], [5.531, 7.876, 21.91], [8.39, 2.631, 23.922], [9.538, 0.884, 23.487], [5.576, 6.129, 23.869], [2.331, 4.524, 15.515], [0.28, 4.386, 21.897], [0.998, 9.859, 18.68], [4.198, 5.842, 19.301], [5.57, 1.109, 17.348], [0.333, 2.637, 23.854], [8.906, 0.789, 20.017], [0.448, 4.481, 14.879], [4.278, 4.385, 23.491], [5.575, 9.633, 23.86], [6.697, 2.636, 18.317], [3.005, 2.86, 16.493], [2.814, 0.885, 22.092], [6.359, 4.607, 17.851], [4.279, 7.884, 23.491], [3.494, 4.022, 13.988], [7.38, 9.697, 20.292], [1.543, 2.432, 17.971], [2.81, 4.39, 22.095], [0.331, 6.135, 23.855], [9.73, 4.076, 16.719], [0.285, 0.891, 21.897], [4.28, 0.884, 23.489], [8.267, 9.143, 15.391], [1.232, 4.537, 17.462], [8.062, 0.883, 22.102], [3.871, 4.131, 20.192], [3.133, 2.636, 23.905], [3.133, 6.138, 23.91], [9.951, 6.837, 18.395], [1.845, 8.448, 15.839], [1.327, 0.375, 11.807], [1.892, 6.142, 20.285], [6.704, 6.151, 12.31], [3.896, 3.306, 12.117], [8.963, 0.846, 16.111], [2.155, 9.464, 20.285], [7.699, 4.848, 13.669], [6.677, 4.872, 15.567], [9.579, 3.846, 18.685], [6.96, 9.836, 13.17], [7.622, 1.374, 14.566], [7.579, 7.96, 18.069], [3.916, 0.878, 15.94], [4.947, 2.846, 19.348], [2.297, 0.531, 17.551], [9.63, 5.874, 13.812], [8.636, 5.788, 16.013], [6.296, 9.807, 18.421]]}, "structure_after_r2SCAN": {"cell_angstrom": [10.5, 10.5, 29.0], "elements": "O Si Si O O Si Si O O Si O O O O O O Si Si O O O O O Si O O O O O Si O O Si Si Si O O O O O Si O Si O O Si O Si O O O O O O Si Si Si O Si O Si O O O O O Si Si Si O O O O O O O Hf O O Hf Hf O Hf O Hf O O Hf O O O Hf O O Hf O Hf O O Hf O O O O Hf O O O Hf Hf O O O Hf O Hf O Hf O O O Hf O Hf O Hf O O O Hf O O Hf O O Hf O Hf O O O Hf O O O Y O O Y Y Y O O Y O O O O Y O O Eu O Eu", "tags": "01110110100100100000110011110000010110001101001101000110001101001101100012212112121121211212222111121122221221122221211121122112121112212211212211111111111111111111", "positions_angstrom": [[3.617, 1.126, 7.211], [1.527, 7.529, 11.06], [6.637, 0.595, 13.444], [5.117, 0.584, 13.928], [2.63, 7.328, 5.385], [4.741, 6.914, 15.147], [1.541, 1.546, 10.715], [6.095, 4.151, 5.622], [0.262, 6.987, 14.896], [1.507, 3.139, 6.008], [9.418, 0.23, 5.839], [1.914, 8.398, 9.748], [2.141, 4.634, 5.768], [0.182, 6.115, 5.831], [5.973, 2.504, 9.896], [10.441, 2.784, 5.675], [6.279, 2.517, 5.812], [1.749, 6.162, 6.161], [7.219, 9.412, 6.69], [8.988, 1.961, 7.762], [2.811, 6.509, 11.159], [1.9, 10.014, 14.365], [2.459, 2.173, 5.111], [8.832, 9.543, 6.791], [6.502, 1.615, 12.111], [5.421, 7.63, 10.948], [8.519, 7.36, 13.032], [4.943, 5.094, 10.855], [9.32, 8.074, 6.395], [2.61, 7.685, 8.48], [4.846, 8.746, 6.152], [6.202, 2.205, 7.411], [6.778, 5.261, 6.612], [8.516, 8.864, 13.609], [9.443, 6.507, 6.767], [0.298, 1.332, 9.675], [8.31, 1.184, 10.126], [1.699, 2.822, 7.602], [9.465, 6.393, 8.398], [7.808, 2.2, 5.36], [1.05, 9.816, 13.023], [8.028, 7.955, 10.225], [3.26, 8.761, 5.928], [0.068, 6.87, 10.791], [5.09, 1.649, 5.095], [9.194, 1.832, 6.137], [2.868, 1.523, 9.678], [4.283, 6.5, 10.408], [9.324, 9.931, 8.29], [8.453, 5.453, 10.795], [3.969, 6.852, 8.794], [2.619, 8.9, 7.406], [6.53, 4.688, 8.112], [10.05, 8.975, 19.487], [6.782, 1.223, 10.583], [3.077, 2.262, 8.238], [6.088, 8.315, 7.058], [6.265, 6.781, 6.567], [9.112, 6.647, 9.997], [1.896, 2.896, 11.51], [3.602, 1.123, 5.581], [6.257, 10.193, 10.365], [8.343, 5.433, 6.268], [1.749, 6.509, 7.768], [1.47, 8.331, 12.435], [9.923, 9.739, 13.325], [5.746, 3.326, 8.489], [9.404, 0.95, 8.972], [6.52, 8.609, 10.144], [5.972, 8.356, 8.69], [3.092, 10.142, 5.078], [4.138, 3.494, 8.339], [2.36, 2.839, 19.573], [0.584, 7.469, 21.584], [0.633, 9.22, 23.538], [5.093, 7.819, 18.608], [1.999, 9.219, 22.064], [9.7, 5.684, 20.421], [7.803, 1.951, 19.882], [7.248, 2.212, 22.082], [8.903, 7.276, 19.647], [5.836, 0.467, 21.594], [3.34, 7.332, 19.409], [7.234, 6.038, 19.917], [9.839, 3.963, 23.174], [0.342, 1.925, 16.184], [8.691, 9.216, 23.604], [6.21, 6.055, 18.246], [5.792, 6.197, 16.189], [8.359, 3.962, 21.795], [3.264, 6.114, 15.323], [7.248, 5.713, 22.082], [3.434, 9.217, 23.598], [8.693, 5.716, 23.604], [1.998, 2.218, 22.061], [0.393, 0.8, 18.8], [9.439, 7.326, 16.38], [8.25, 2.749, 16.375], [4.32, 8.455, 15.52], [7.251, 9.214, 22.077], [8.288, 0.401, 17.877], [2.315, 7.742, 17.79], [5.878, 2.212, 23.554], [5.832, 3.962, 21.596], [1.997, 5.719, 22.063], [3.114, 7.469, 21.78], [5.386, 6.582, 13.717], [8.362, 7.464, 21.79], [9.838, 7.465, 23.174], [0.47, 4.83, 19.302], [10.64, 8.977, 16.709], [5.833, 7.458, 21.595], [8.692, 2.212, 23.607], [9.84, 0.466, 23.172], [5.878, 5.71, 23.554], [2.554, 4.182, 15.324], [0.582, 3.967, 21.582], [1.227, 9.454, 18.429], [4.456, 5.414, 19.012], [5.791, 0.804, 17.052], [0.635, 2.218, 23.539], [9.118, 0.344, 19.732], [0.696, 4.141, 14.614], [4.581, 3.966, 23.176], [5.877, 9.214, 23.545], [6.936, 2.216, 18.084], [3.168, 2.508, 16.271], [3.116, 0.466, 21.778], [6.609, 4.183, 17.635], [4.581, 7.465, 23.176], [3.869, 3.738, 13.838], [7.615, 9.277, 19.965], [1.678, 2.068, 17.759], [3.112, 3.971, 21.78], [0.634, 5.716, 23.54], [10.028, 3.756, 16.44], [0.587, 0.472, 21.582], [4.582, 0.465, 23.174], [8.371, 8.83, 15.246], [1.501, 4.253, 17.173], [8.364, 0.465, 21.787], [4.16, 3.722, 19.918], [3.435, 2.217, 23.59], [3.435, 5.719, 23.595], [10.168, 6.372, 18.052], [2.022, 8.079, 15.597], [1.406, 0.334, 11.797], [2.167, 5.728, 19.981], [6.793, 6.053, 12.208], [4.015, 3.239, 11.884], [9.212, 0.525, 15.876], [2.432, 9.055, 19.981], [7.738, 4.582, 13.408], [6.921, 4.319, 15.374], [10.08, 3.316, 18.399], [7.245, 9.631, 12.904], [7.766, 1.148, 14.409], [7.81, 7.501, 17.764], [4.011, 0.5, 15.752], [5.225, 2.41, 19.13], [2.48, 0.192, 17.389], [9.795, 5.485, 13.443], [8.861, 5.383, 15.708], [6.497, 9.393, 18.022]]}, "run_times": ["melt and quench of 2 cells with the learned potential PET-MAD, 64 runs (164 atoms): 2,312 to 5,777 s each on 4 vCPUs (AMD EPYC, Intel Xeon).", "r²SCAN relaxation in VASP, 128 runs (164 atoms): 1,114 to 4,416 s each on 16 vCPUs (AMD EPYC, Intel Xeon).", "HSE06 single point in VASP, 4 runs (164 atoms): 1,417 to 2,151 s each on 16 vCPUs (AMD EPYC)."]}